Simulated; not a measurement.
{"formula": "Rb3Sc2PuS6", "space_group": "C2/m", "property": "electric field gradients and quadrupole couplings", "method": {"name": "r²SCAN+rVV10", "program": "dft", "known_error": "In our tests on 74 crystals, none a known magnet or with a U, 83 quadrupole couplings lay typically 10% from the measured ones, but small ones can be far off, and in four salts with nearly degenerate d orbitals Fe's Mössbauer splittings were mostly 1.6 to 3 times too large."}, "notes": ["The gradients are for atoms at rest. Vzz is the tensor's principal value of largest size. A coupling is the size of eQVzz/h, for the isotope's tabulated quadrupole moment Q (Stone, IAEA, INDC(NDS)-0833, 2021). A site's number counts its element's sites in the structure's order.", "Spin–orbit coupling is left out, which can move the gradients at and beside Pu. In our tests it moved some heavy elements' by next to nothing, and Bi's in Bi₂Se₃ by over half.", "The gradients are those of the magnetic state, whose order, uneven filling of the orbitals or slight distortion can give a site a gradient or an asymmetry that the structure's symmetry forbids. Where it makes a site's atoms differ, the largest is given. An NQR line leaves out the hyperfine field of that order, which would split it.", "The remaining notes are on the crystal's structure and ground state.", "A partly filled 5f shell has several states in r²SCAN, and a calculation can end in one that is up to 0.1 eV per atom above the lowest, with another gap and another ranking of the magnetic orders.", "r²SCAN puts the filled 5f levels of plutonium too high and the empty ones too low, so the real gap may be much wider than r²SCAN's.", "With spin–orbit coupling a gap in r²SCAN+rVV10 is usually too narrow, so it needn't be nearer the real one than the gap without.", "r²SCAN+rVV10 can choose the wrong magnetic order, or give one to a crystal that really has none."], "caution": "The crystal's structure or ground state is in some doubt; see the notes after the results.", "structure": {"cell": {"a": 6.813, "b": 11.86, "c": 7.898, "beta": 106.84}, "sites": [["Rb", "2a", 0, 0, 0], ["Rb", "4g", 0, 0.3366, 0], ["Sc", "4h", 0, 0.167, 0.5], ["Pu", "2d", 0, 0.5, 0.5], ["S", "4i", 0.2118, 0, 0.6868], ["S", "8j", 0.2376, 0.3243, 0.688]], "relaxed_in": "r²SCAN+rVV10", "starting_structure": "a calculated one from the Alexandria database"}, "values": {"sites": {"Rb1": {"Vzz_1e21_V_per_m2": -8.32, "asymmetry": 0.07, "isotope": "87Rb", "quadrupole_coupling_size_MHz": 26.8, "highest_NQR_line_MHz": 13.4}, "Rb2": {"Vzz_1e21_V_per_m2": -8.16, "asymmetry": 0.01, "isotope": "87Rb", "quadrupole_coupling_size_MHz": 26.4, "highest_NQR_line_MHz": 13.2}, "Sc": {"Vzz_1e21_V_per_m2": 0.59, "asymmetry": 0.22, "Vzz_axis": "at 58° to its shortest bond (to S)", "isotope": "45Sc", "quadrupole_coupling_size_MHz": 3.17, "highest_NQR_line_MHz": 0.675}, "Pu": {"Vzz_1e21_V_per_m2": null}, "S1": {"Vzz_1e21_V_per_m2": -1.29, "asymmetry": 0.61, "isotope": "33S", "quadrupole_coupling_size_MHz": 2.17, "highest_NQR_line_MHz": 1.15}, "S2": {"Vzz_1e21_V_per_m2": -1.57, "asymmetry": 0.52, "isotope": "33S", "quadrupole_coupling_size_MHz": 2.63, "highest_NQR_line_MHz": 1.37}}}, "ground_state": {"method": "r²SCAN+rVV10", "program": "dft", "energy_above_hull_meV_per_atom": 12, "magnetic_order": "ferromagnetic", "kind_of_order_is_decided_in_this_method": false}, "notes_on_the_results": {"notes": ["In 10²¹ V/m², Vzz comes out as +20.2 (asymmetry 0.07) at Pu. That isn't given as a value, since the f shell may be partly filled, and this calculation can't be relied on for which of its orbitals are filled.", "The remaining notes are on the crystal's structure and ground state.", "The ground state's moments on plutonium are the spins alone, without the orbital moments that spin–orbit coupling brings. The real moments on plutonium, and their order, may be quite different, or they may vanish.", "The magnetic order is undecided, since the lowest states are too close to rank with confidence.", "The gap depends on the order: in r²SCAN+rVV10 and on the same k-points, another state, with opposed spins and no net moment, has a gap that is 0.06 eV wider."]}, "run_times": {"this_property": ["r²SCAN+rVV10 single point with electric field gradients (12 atoms, 180 k-points, spin-polarised): 68 s on 16 vCPUs (Intel Xeon)."]}}